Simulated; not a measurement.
{"formula": "MnPtZn4", "space_group": "P2_1/m", "property": "Bader charges", "method": {"name": "r²SCAN, with Bader's analysis of the density", "program": "our DFT code", "known_error": "In our tests on over 100 crystals, our DFT code's and VASP's mean charges of an element differed by 0.01 e in the median, and by about 0.3 e at most, in perchlorates, where our DFT code's match a calculation with all the electrons."}, "notes": ["A Bader charge is not an oxidation state: in a salt it's usually smaller, and in an alloy it also counts how the atoms share the space.", "Our own script averages the atoms' charges, and gives any maximum of the density on a bond between two like atoms of a non-metal or metalloid to those atoms.", "Electrons between the atoms, as in an electride, count as an atom's unless the density has a maximum there.", "The values leave out spin–orbit coupling.", "The remaining notes are on the crystal's structure and ground state.", "r²SCAN can give a metal moments that are too large, or that the real one lacks, and can choose the wrong order."], "caution": "The crystal's structure or ground state is in some doubt; see the notes after the results.", "values": {"mean_charges_e": {"Mn": 0.67, "Pt": -1.18, "Zn": 0.13}, "mean_basin_volumes_Å3": {"Mn": 12.1, "Pt": 20.7, "Zn": 12.8}}, "structure": {"cell": {"a": 5.33, "b": 4.258, "c": 7.882, "beta": 109.85}, "sites": [["Mn", "2e", 0.1221, 0.25, 0.2416], ["Pt", "2e", 0.6278, 0.25, 0.2554], ["Zn", "2e", 0.0357, 0.25, 0.5839], ["Zn", "2e", 0.2062, 0.25, 0.9153], ["Zn", "2e", 0.5396, 0.25, 0.5845], ["Zn", "2e", 0.6985, 0.25, 0.9169]], "relaxed_in": "r²SCAN", "starting_structure": "a calculated one from the Alexandria database"}, "ground_state": {"method": "r²SCAN", "program": "our DFT code", "energy_above_hull_meV_per_atom": 38, "magnetic_order": "antiferromagnetic"}, "notes_on_the_results": {"notes": ["The remaining notes are on the crystal's structure and ground state.", "The crystal's structure is within 0.1 Å of space group Cmcm.", "Started from a learned potential's guess instead, DFT relaxes the crystal into another form, with space group P2_1/m and 14.05 Å³ per atom, which is 19 meV per atom lower, and which the energy above the hull doesn't count."]}, "run_times": {"this_property": ["Our DFT code, r²SCAN single point with Bader charges (24 atoms, 280 k-points, spin-polarised): 97 s on 16 vCPUs (Intel Xeon)."]}}